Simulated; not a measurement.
{"material": "A free film of tetragonal (P4₂/nmc) HfO2 with (112) faces, 8 layers of cations thick, at its crystal's own lattice, with 3 × (O added as a peroxide) on each face of the cell", "series": ["A free film of tetragonal (P4₂/nmc) HfO2 with (112) faces, 8 layers of cations thick, at its crystal's own lattice, with both faces ended alike. What changes is the ending.", "A free film of HfO2 with faces that come from the fluorite cube's {110}, 8 layers of cations thick, at its crystal's own lattice, with 3 × (O added as a peroxide) on each face of the cell. What changes is the phase and its face.", "A free film of tetragonal (P4₂/nmc) HfO2 with (112) faces, 8 layers of cations thick, at its crystal's own lattice, with n × (O added as a peroxide) on each face of the cell. What changes is the number n.", "A free film of a compound in the phase tetragonal (P4₂/nmc) with (112) faces, 8 layers of cations thick, at its crystal's own lattice, with 3 × (O added as a peroxide) on each face of the cell. What changes is the compound."], "method": "Plane-wave PAW DFT in VASP 6.6.1, with static nuclei and a 600 eV cutoff, on a neutral periodic film of Hf16O38 with 14 Å of vacuum and a dipole correction. It was cut from the crystal's r²SCAN+rVV10 structure (indexed on a cell of 3.565, 3.565 and 5.157 Å at 90.0°, 90.0° and 90.0°), with a face of 5.042 × 7.212 Å at 90.0°. Energies are on a 2×1 k-mesh that is shifted off Γ. Levels are on a 2×2 one with Γ, which can miss a band's edge, and so are HSE06's energies, as differences from r²SCAN+rVV10's. One-shot HSE06 is HSE06's energy and levels on r²SCAN+rVV10's orbitals, without self-consistency. There is no vibrational energy, substrate or electrode. The learned potential PET-MAD, with an electrostatic term of ours, relaxed 429 arrangements of a face on 1 cut of the crystal, with the inside held, and then 48 whole films. It also relaxed 11 starts made from the forms that like films take at another thickness or strain, in a smaller cell or in a like compound. This film comes from such a start. With steps from PET-MAD, r²SCAN+rVV10 relaxed 4 structures, and this is the lowest that keeps the phase. The others ended +0.01, +0.03 and -0.36 eV from it. No larger cell was searched, and no other phase unless this film or a like one fell into it. Every atom was free, with no symmetry. The other functionals' values are single points on that structure and on its crystal's. By our own marks, a film keeps its phase if at most a twentieth of its middle layers' bonds break, as few are new, and as vectors they lie within 0.3 Å of the crystal's on average, and keep 40% of the differences between their lengths. A bond that moves by over 1.2 Å counts as broken.", "known_errors": ["We have no measured energy for this sort of ending.", "The crystals' ionisation energies in HSE06, one-shot or self-consistent, against 9 from photoemission on oxides and GaN: 7% off on average (our mark is 10%), and 3 are too large in size; the changes between them are 71% off (mark 50%), and 24 of 27 go the right way. This missed our marks.", "A search with twice the effort, from another seed, found a lower form, by over 0.02 J/m², in 3 of 34 films with an ending or moved ions that keep their phase. The largest gain was 0.09 J/m², or 8% of their mean surface energy.", "The records give the forms so found, but a film with no such start may have missed as much.", "In PBEsol, Quantum ESPRESSO's energies for each area differ from VASP's by 1.1% on average, in 82 of our bare films.", "On average over the 348 of our bare HfO2 films that had both, one-shot HSE06 differs from self-consistent HSE06 by 0.3% in the energy for each area, +0.05 eV (+0.6%) in the ionisation energy and +0.13 eV (+2.5%) in the gap.", "Another code, our DFT code, with its own PAW files, puts the polar, antipolar and tetragonal crystals' r²SCAN+rVV10 energies over the monoclinic's within 2.1 meV per cation of VASP's, and within 3.5%."], "doubts": ["Some of these results are doubtful; see the notes after them."], "thickness_at_the_crystal's_density_nm": 1.44, "r²SCAN+rVV10_phase": "Of the 96 bonds that its middle has as cut, it has broken 2, and it has made 0 new. As vectors they lie 0.20 Å from the crystal's, and have 95% of the differences between their lengths. The coordination there is 6.8. So it keeps its phase. It is only metastable, as another film that was found lies 0.36 eV a cell (22 meV per cation) lower in r²SCAN+rVV10, at the same lattice. Of the 96 bonds that that one's middle has as cut, it has broken 13, and it has made 0 new. As vectors they lie 0.48 Å from the crystal's, and have 162% of the differences between their lengths. The coordination there is 6.1. So it has left its phase, as it was cut. Of the compound's crystals that we calculated, each turned and strained to fit, the nearest to its middle is monoclinic (P2₁/c), with the atoms a root-mean-square 0.23 Å off, and the next is non-polar orthorhombic (Pbcn), at 0.28 Å. That is no close fit.", "energies": {"about": "The film's energy over that of its crystal and the gases, for the area of its two faces, so it's their mean. The cell takes up 3 O2, as free molecules at 0 K.", "surface_energy_J_per_m2": {"r²SCAN+rVV10": 2.361, "r²SCAN": 2.233, "PBEsol": 1.962, "LDA": 1.85, "one-shot HSE06": 2.277, "spread_as_percent_of_the_main_value": 22}, "the_compound's_usual_phase": "monoclinic (P2₁/c)", "the_film's_energy_over_that_phase's_crystal_and_the_gases_meV_per_cation": {"r²SCAN+rVV10": 797.5, "r²SCAN": 781.1, "PBEsol": 691.5, "LDA": 639.5, "one-shot HSE06": 801.5}, "its_own_crystal's_part_of_that_meV_per_cation": {"r²SCAN+rVV10": 127.8, "r²SCAN": 147.5, "PBEsol": 134.8, "LDA": 114.6, "one-shot HSE06": 155.5}, "coverage": "8.25 × (O added as a peroxide) per nm²", "energy_of_the_change_from_the_bare_film_eV": {"for": "each (O added as a peroxide)", "r²SCAN+rVV10": 0.207, "r²SCAN": 0.302, "PBEsol": 0.196, "LDA": -0.047, "one-shot HSE06": 0.442, "methods_agree_on_the_sign": "no"}}, "r²SCAN+rVV10_stress": {"about": "The film's stress beyond its crystal's, as the mean of its two faces. It's positive where a face would shrink, and x is along the cell's first axis.", "surface_stress_N_per_m": {"xx": -1.74, "yy": 3.49, "xy": -0.01}}, "levels_eV": {"the_top's_vacuum_over_the_bottom's": {"r²SCAN+rVV10": 0.0, "r²SCAN": 0.0, "PBEsol": 0.0, "LDA": 0.0}, "about_the_edges": "Against the vacuum beside each face. The film's own edges are its last filled and first empty levels, wherever in the film they lie. The crystal's edges are those of the bulk, placed by the mean potential at the middle layers' cations, so they leave out surface states and confinement.", "the_film's_own_edges": {"r²SCAN+rVV10": {"top": {"ionisation_energy": 7.34, "electron_affinity": 4.2}, "bottom": {"ionisation_energy": 7.34, "electron_affinity": 4.2}, "gap": 3.14}, "one-shot HSE06": {"top": {"ionisation_energy": 8.24, "electron_affinity": 3.55}, "bottom": {"ionisation_energy": 8.24, "electron_affinity": 3.55}, "gap": 4.69}}, "the_crystal's_edges": {"r²SCAN+rVV10": {"top": {"ionisation_energy": 8.87, "electron_affinity": 3.7}, "bottom": {"ionisation_energy": 8.87, "electron_affinity": 3.7}, "gap": 5.17}, "one-shot HSE06": {"top": {"ionisation_energy": 9.58, "electron_affinity": 3.24}, "bottom": {"ionisation_energy": 9.58, "electron_affinity": 3.24}, "gap": 6.35}}, "change_in_the_crystal's_ionisation_energy_from_the_bare_film_as_the_faces'_mean": {"r²SCAN+rVV10": 2.61, "one-shot HSE06": 2.61, "methods_agree_on_the_sign": "yes"}, "a_triplet's_energy_over_this_state_in_r²SCAN+rVV10": "about 3.4. "}, "r²SCAN+rVV10_structure": {"about": "Coordinations are Hoppe's effective ones, with their weighted bond lengths. An anion's charge is Bader's, with its hydrogens'. A face's anions are those down to 1.2 Å under its outer layer of cations.", "space_group_within_0.05_A": "P2_1", "its_cut_leaves_two_like_faces": true, "the_crystal": {"coordination": 6.8, "bond_A": 2.143, "bader_charge_e": 2.67, "anions": ["8 O on 4 cations at 2.21 Å, -1.34 e"]}, "layers_of_cations_from_the_top": {"coordination": [7.1, 6.5, 7.2, 6.3, 6.4, 7.2, 6.5, 7.1], "bond_A": [2.139, 2.111, 2.167, 2.124, 2.125, 2.167, 2.111, 2.139], "bader_charge_e": [2.63, 2.64, 2.69, 2.66, 2.66, 2.69, 2.64, 2.63]}, "spacings_between_them_A": [1.742, 1.823, 1.875, 1.729, 1.875, 1.823, 1.742], "their_changes_from_the_crystal's_percent": [-3.3, 1.1, 4.0, -4.1, 4.0, 1.1, -3.3], "each_face's_anions_and_any_foreign_ones_inside": {"top": ["1 O on 3 cations at 2.06 Å, -1.28 e", "1 O of a peroxide on 1 cation at 2.02 Å, -0.56 e", "4 O of a peroxide on 2 cations at 2.19 Å, -0.66 e", "1 O of a peroxide on 3 cations at 2.15 Å, -0.79 e"], "bottom": ["1 O on 3 cations at 2.06 Å, -1.28 e", "1 O of a peroxide on 1 cation at 2.02 Å, -0.56 e", "4 O of a peroxide on 2 cations at 2.19 Å, -0.66 e", "1 O of a peroxide on 3 cations at 2.15 Å, -0.79 e"]}, "cell_A": [[5.042, 0.0, 0.0], [0.0, 7.212, 0.0], [0.0, 0.0, 30.2]], "fractional_positions": {"O": "0.9754 0.1746 0.7681; 0.9121 0.5982 0.7408; 0.8215 0.0739 0.7332; 0.4061 0.4791 0.7231; 0.4036 0.6841 0.7216; 0.2849 0.0749 0.7008; 0.9029 0.5746 0.6919; 0.7653 0.8784 0.6585; 0.7801 0.2801 0.6532; 0.2742 0.3562 0.6463; 0.2578 0.7994 0.6438; 0.7328 0.5903 0.6023; 0.2106 0.0877 0.5936; 0.7170 0.0489 0.5836; 0.2002 0.5622 0.5774; 0.7300 0.3461 0.5375; 0.2316 0.8468 0.5337; 0.7389 0.7867 0.5273; 0.2344 0.2956 0.5234; 0.7341 0.0853 0.4767; 0.2388 0.5939 0.4727; 0.7316 0.5340 0.4663; 0.2294 0.0348 0.4625; 0.6989 0.8188 0.4226; 0.2166 0.3317 0.4164; 0.7099 0.2932 0.4064; 0.2313 0.7905 0.3978; 0.7575 0.5817 0.3562; 0.7733 0.0247 0.3538; 0.2790 0.1003 0.3468; 0.2651 0.5023 0.3415; 0.4024 0.8063 0.3081; 0.7842 0.3059 0.2992; 0.9032 0.6972 0.2784; 0.9054 0.9023 0.2768; 0.3207 0.3072 0.2668; 0.4115 0.7825 0.2592; 0.4743 0.2066 0.2319", "Hf": "0.0419 0.3083 0.7105; 0.0426 0.8471 0.7070; 0.5136 0.5804 0.6588; 0.4872 0.0826 0.6434; 0.9845 0.3313 0.5917; 0.9865 0.8191 0.5897; 0.4765 0.0694 0.5289; 0.4754 0.5679 0.5283; 0.9753 0.8128 0.4716; 0.9765 0.3112 0.4712; 0.4860 0.5619 0.4103; 0.4838 0.0498 0.4083; 0.9867 0.2985 0.3566; 0.0131 0.8010 0.3412; 0.5425 0.5339 0.2930; 0.5408 0.0727 0.2895"}}, "notes_on_the_results": {"doubts": ["The bare film that its change counts from is only metastable, 0.30 J/m² over one that has left the phase, in r²SCAN+rVV10.", "No barrier towards the lower film was calculated, so this one may only rest on a shoulder on the way there."]}, "run_times": ["a crystal's r²SCAN+rVV10 relaxation in VASP, with steps from PET-MAD, 6 runs (12 atoms): 264 to 519 s each on 8 vCPUs (AMD EPYC).", "a search of the faces with the learned potential PET-MAD, 5 runs (48 to 54 atoms): 199 to 522 s each on 16 vCPUs (AMD EPYC, Intel Xeon).", "a film's r²SCAN+rVV10 relaxation in VASP, with steps from PET-MAD, 15 runs (48 to 54 atoms): 359 to 2,192 s each on 16 vCPUs (AMD EPYC, Intel Xeon).", "relaxations with the learned potential PET-MAD, 7 runs (48 to 54 atoms): 46 to 169 s each on 8 vCPUs (AMD EPYC, Intel Xeon).", "a film's single points in VASP, in r²SCAN+rVV10, r²SCAN, PBEsol and the LDA, with Bader's charges by critic2, 2 runs (48 to 54 atoms): 530 to 677 s each on 16 vCPUs (AMD EPYC, Intel Xeon).", "a film's r²SCAN+rVV10 single point in VASP, as a triplet (54 atoms): 2,737 s on 16 vCPUs (Intel Xeon).", "a film's one-shot HSE06 single point in VASP, after one in r²SCAN+rVV10, 2 runs (48 to 54 atoms): 748 to 944 s each on 16 vCPUs (AMD EPYC).", "a crystal's single points in VASP, in r²SCAN+rVV10, r²SCAN, PBEsol and the LDA, with Bader's charges by critic2, 2 runs (12 atoms): 172 to 288 s each on 8 vCPUs (AMD EPYC, Intel Xeon).", "a crystal's one-shot HSE06 single point in VASP, after one in r²SCAN+rVV10, 3 runs (12 atoms): 135 to 157 s each on 8 vCPUs (AMD EPYC).", "a crystal's r²SCAN+rVV10 relaxation in VASP, with steps from PET-MAD, 3 runs (12 to 24 atoms): 415 to 482 s each on 16 vCPUs (AMD EPYC).", "a crystal's single points in VASP, in r²SCAN+rVV10, r²SCAN, PBEsol and the LDA, with Bader's charges by critic2 (12 atoms): 176 s on 16 vCPUs (AMD EPYC).", "a film's HSE06 single point in VASP, after one in r²SCAN+rVV10 (48 atoms): 4,043 s on 32 vCPUs (AMD EPYC).", "a crystal's HSE06 single point in VASP, after one in r²SCAN+rVV10 (12 atoms): 984 s on 32 vCPUs (AMD EPYC).", "a molecule's r²SCAN+rVV10 relaxation in VASP, with steps from PET-MAD, and its single points in the other functionals (2 atoms): 832 s on 16 vCPUs (AMD EPYC)."]}